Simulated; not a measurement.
{"kind": "the pinning of a ferroelectric domain wall by a point defect", "material": "HfO₂", "phase": "the polar orthorhombic phase (Pca2₁), with its long axis a, its polar and spacer layers of oxygen stacked along b, and its polar axis c. Its non-polar parent is taken as the cubic fluorite", "condition": "on its own relaxed lattice", "wall": "180° wall on (010), with the tetragonal pattern kept and the polar layers in register", "domains": "B is A under the operation (−a,b,−c) about a cation's site of the cubic fluorite. The tetragonal pattern is the oxygen columns' alternating shift along a.", "route": "As the wall moves, each oxygen stays within its own tetrahedron of cations.", "defect": "a vacancy of O, with a charge of +1", "site": "at (0.25, 0.25, 0.25) of the non-polar parent's cell. The oxygen's site has 4 cation neighbours in A and 4 in B", "method": "Plane-wave PAW DFT at 0 K, with no applied field and no zero-point energy, in our DFT code, whose builds are named with the runs below. The main method is r²SCAN+rVV10, on whose forces the structures were relaxed. The periodic cell has 216 sites and two walls, and is 45 Å long. Its vectors are held at the clean cell's, midway through a step. The defect repeats every 7.3 Å along the wall, one to 53 Å², and every energy is for that area. A uniform background balances its charge, with no correction. Its images make a charged sheet, whose field can attract a wall that is more polarisable than a domain. One wall was put at 4 places, 5.0 Å apart. At each, the defect began on its own site, wherever the switching had carried that, and its diffusion wasn't searched. Deep in a domain the defect lies 15.0 Å or more from either wall. Each time DFT relaxed it, the learned potential PET-MAD then relaxed 11 shaken copies, and DFT tried the lowest other forms that it found, and those from the wall's other places, if any. PET-MAD also relaxed up to 18 starts each time with one nearby oxygen moved by about 1 Å. DFT tried up to three low forms from those, and any like forms from the other places, short of a hop, which lowered none of the structures. A wall's stated distance leaves out any slide or lean of under a fifth of a step. At its lowest place, the host's moves and any empty site count from a clean cell whose wall lies only about there, which can shift them by 0.1 Å or more. A climbing elastic band joins each place to the next. It began on the clean wall's path, and on another too where PET-MAD found a lower one from other orders of the moving rows. The values in r²SCAN, PBEsol, LDA and HSE06 are single points on the main method's structures, stretched to each one's own lattice, which tend to agree better than separate relaxations would. At this wall the LDA can favour the form halfway through a step, where it usually has no point. So its barriers, which count from a band's ends, can lie far under its highest climbs, as they did by 21 to 69% in three alloys that are rich in Zr. Our DFT code's energies are on a shifted 2×2×1 k-mesh, at a cutoff of 540 eV (510 in HSE06). Its search for lower electronic states was on for each of those points, and the defect's were spin-polarised.", "numerical_checks": "For 55 cases in AlN, GaN and ZnO, a cell of 1.5 or 2 times the area, with longer columns, changed 54 bindings by 0.012 eV on average (7% of their mean size, and 0.15 eV at most, though some under 0.04 eV rose by half or more), and one by 0.22 eV, or 46% (GaN's N vacancy with a charge of +3, which took another form in the wider cell). But the barrier through the defect, less the clean wall's, fell in 46 of the 47 that have one, on average by about 100% of its mean size, and in nine enough to change its sign. For three defects in PbTiO₃, at 2.25 times the area, those two changes were 27% and 87%. For six at HfO₂'s Pbca wall, at twice the area, they were 7% and 104%, and for a charged vacancy the second changed sign. At another of HfO₂'s (010) walls three bindings fell by 8 to 38%, most for a charged vacancy that had held the wall partway through a step. So barriers, and such bindings, hold only for the cell that is named. Other walls of fluorites, and the niobates, hadn't been compared so. In 16 cases VASP's bindings on the same structures differed by 4% on average. Three times as many shaken copies changed none of 15 defects in AlN, HfO₂ and PbTiO₃ by over 1 meV, but shakes can miss a lower form altogether. Only fluorites can have had such starts, and the method says if they did. ", "series": ["The 180° wall on (010), with the tetragonal pattern kept and the polar layers in register, moving so that each oxygen stays within its own tetrahedron of cations, in HfO₂, on its own relaxed lattice, with a defect at (0.25, 0.25, 0.25) of the non-polar parent's cell, in a supercell of 216 sites, changing the defect", "The 180° wall on (010), with the tetragonal pattern kept and the polar layers in register, moving so that each oxygen stays within its own tetrahedron of cations, with a vacancy of O, with a charge of +1, at (0.25, 0.25, 0.25) of the non-polar parent's cell, in a supercell of 216 sites, changing the crystal"], "lab_check": "No measured wall energy, barrier or binding energy was found for HfO₂ or ZrO₂, so these values are unchecked. Of the first twelve 180° walls calculated in Hf₀.₅Zr₀.₅O₂, the main method's lowest is the one that is locally Pbca, which is the one that has been imaged (PMC8814215). That is a weak test, since earlier calculations agree. A preprint's line scans find more La at two of HfO₂'s walls than in the domains (arXiv:2603.15041), and our mark, set beforehand, was that La paired with a vacancy binds by over 0.05 eV at more than half of the walls. It does so at four of the six that were calculated, one of them by only 0.07 eV, and the other two give no binding, since the vacancy hops. That too is weak, as it tests only a sign, and our rule for telling a hop was settled after those runs.", "frame": "The wall lies in the xy plane, with the domain A above it and B below, and a step moves it upwards, so that B grows. From the non-polar parent, A's cations are shifted against its anions towards +x, and B's towards −x, and at a 90° wall both towards +z as well. A row is a line of atoms along x.", "meanings": "The binding energy is how far the lowest of the wall's places lies below the defect deep in the domain that it prefers. It's about zero or negative for a defect that repels the wall. It's counted from the named site, and another may be far lower even in a domain. The highest climb is the largest rise from any place to a later one as the wall passes, where steps beyond those calculated are taken to have the clean barrier.", "binding_energy_eV": {"r²SCAN+rVV10": 0.477, "r²SCAN": 0.468, "PBEsol": 0.445, "LDA": 0.468, "HSE06": 0.47}, "energy_deep_in_B_less_that_deep_in_A_eV": {"r²SCAN+rVV10": 0.0, "r²SCAN": -0.001, "PBEsol": 0.0, "LDA": 0.0, "HSE06": -0.003}, "clean_wall's_barrier_eV": {"r²SCAN+rVV10": 0.264, "r²SCAN": 0.282, "PBEsol": 0.234, "LDA": 0.191, "HSE06": 0.254}, "barrier_of_the_step_through_the_defect_upwards_and_downwards_eV": {"r²SCAN+rVV10": [0.43, 0.052], "r²SCAN": [0.419, 0.053], "PBEsol": [0.405, 0.051], "LDA": [0.418, 0.039], "HSE06": [0.406, 0.038]}, "highest_climb_to_pass_the_defect_upwards_and_downwards_eV": {"r²SCAN+rVV10": [0.741, 0.741], "r²SCAN": [0.75, 0.752], "PBEsol": [0.679, 0.679], "LDA": [0.659, 0.659], "HSE06": [0.724, 0.727]}, "agreement": "The methods agree on the sign of the defect's binding energy to the wall, and span 7% of the largest value. The methods disagree on the sign of the barrier of the step through the defect, as the mean of its two directions, less the clean wall's, and span 183% of the largest value. The methods agree on the sign of the highest climb to pass the defect, in the harder direction, less the clean wall's barrier, and span 7% of the largest value.", "as_the_wall_passes": {"states": ["defect deep in A", "wall 5.1 Å below the defect", "top of band 1", "wall 0.0 Å below the defect", "top of band 2", "wall 5.0 Å above the defect", "top of band 3", "wall 10.0 Å above the defect", "defect deep in B"], "energies_eV": {"r²SCAN+rVV10": [0.0, -0.101, -0.051, -0.477, -0.048, -0.099, 0.224, -0.013, 0.0], "r²SCAN": [0.0, -0.104, -0.054, -0.47, -0.05, -0.103, 0.226, -0.015, -0.001], "PBEsol": [0.0, -0.092, -0.044, -0.445, -0.04, -0.091, 0.204, -0.013, 0.0], "LDA": [0.0, -0.09, -0.053, -0.468, -0.05, -0.088, 0.186, -0.012, 0.0], "HSE06": [0.0, -0.106, -0.071, -0.473, -0.067, -0.106, 0.198, -0.017, -0.003]}}, "in_r²SCAN+rVV10": {"clean_wall_energy_mJ_per_m2": 420, "single_domain": {"lattice_Å": {"a": 5.231, "b": 5.018, "c": 5.043}, "change_of_polarisation_as_the_wall_passes_by_Berry_phases_µC_per_cm2": 108.0}, "deep_in_A": {"a vacancy of O": {"distances_of_the_nearest_counter_ions_from_the_empty_site_Å": [2.09, 2.26, 2.28, 2.38]}, "furthest_move_of_a_host_atom": "O, by 0.17 Å"}, "deep_in_B": {"a vacancy of O": {"distances_of_the_nearest_counter_ions_from_the_empty_site_Å": [2.09, 2.26, 2.27, 2.38]}, "furthest_move_of_a_host_atom": "O, by 0.17 Å"}, "at_the_lowest_of_the_wall's_places": {"a vacancy of O": {"distances_of_the_nearest_counter_ions_from_the_empty_site_Å": [2.12, 2.13, 2.51, 2.51]}, "furthest_move_of_a_host_atom": "O, by 0.26 Å"}}, "from_the_last_filled_level_to_the_first_empty_one_on_the_k-mesh_deep_in_A_deep_in_B_and_at_the_lowest_place_eV": {"about": "The charged sheet bends the bands across this cell, which can narrow these by 1 eV or more, and in a squat cell its images can widen them. So they're neither the crystal's gap nor a lone defect's level.", "r²SCAN+rVV10": [1.43, 1.43, 1.52], "HSE06": [2.03, 2.03, 2.11], "with_the_walls_and_no_defect": {"r²SCAN+rVV10": 4.94, "HSE06": 6.09}}, "structure_in_r²SCAN+rVV10": {"about": "The atoms within 3.9 Å of the defect at the lowest of the wall's places, in Å from it.", "atoms": ["Hf -1.179 -1.238 -1.260", "Hf 1.181 -1.239 1.261", "O -2.298 0.358 -0.128", "O 2.300 0.358 0.129", "O 0.001 2.334 0.000", "Hf -1.435 1.590 1.300", "Hf 1.438 1.589 -1.300", "O 0.001 -2.716 0.001", "O 0.372 0.642 -2.723", "O -0.373 0.644 2.726", "O -0.569 -1.891 2.222", "O 0.570 -1.891 -2.222", "O -2.531 -2.185 -0.010", "O 2.534 -2.185 0.011", "O -2.081 -0.378 -2.845", "O 2.080 -0.381 2.848", "O 1.999 2.236 2.284", "O -1.998 2.237 -2.284"]}, "run_times": ["r²SCAN+rVV10 relaxation of the unit cell in our DFT code, with starts or steps proposed by the learned potential PET-MAD, and its Berry phases (12 atoms): 73 s on 8 vCPUs (AMD EPYC).", "r²SCAN+rVV10 relaxations and elastic bands of a clean wall in our DFT code, with starts or steps proposed by the learned potential PET-MAD (108 atoms): 2,751 s on 8 vCPUs (AMD EPYC).", "r²SCAN+rVV10 single points in our DFT code, with a search for lower electronic states (108 atoms): 905 s on 8 vCPUs (AMD EPYC).", "r²SCAN+rVV10 relaxations and elastic bands of the clean wall in the defect's cell, in our DFT code, with starts or steps proposed by the learned potential PET-MAD (216 atoms): 5,193 s on 32 vCPUs (Intel Xeon).", "r²SCAN+rVV10 relaxations of the defect with the wall at one place, in our DFT code, with starts or steps proposed by the learned potential PET-MAD, 6 runs (215 atoms): 473 to 1,751 s each on 32 vCPUs (AMD EPYC, Intel Xeon).", "r²SCAN+rVV10 relaxations in our DFT code, where the defect's forms at the wall's places differed, from each other's: 14 s on 32 vCPUs (Intel Xeon).", "a search by the learned potential PET-MAD for forms of the defect with one anion moved far, and r²SCAN+rVV10 relaxations in our DFT code of any low ones, 6 runs (215 atoms): 591 to 1,587 s each on 32 vCPUs (Intel Xeon).", "r²SCAN+rVV10 elastic bands of one step of the wall, in our DFT code, with starts or steps proposed by the learned potential PET-MAD, 3 runs (215 atoms): 2,181 to 8,711 s each on 32 vCPUs (AMD EPYC, Intel Xeon).", "r²SCAN+rVV10 single points in our DFT code, with a search for lower electronic states, 2 runs (215 to 216 atoms): 1,801 to 4,609 s each on 32 vCPUs (AMD EPYC 9755, Intel Xeon).", "r²SCAN relaxation of the unit cell in our DFT code, with starts or steps proposed by the learned potential PET-MAD, and its Berry phases (12 atoms): 61 s on 8 vCPUs (AMD EPYC).", "r²SCAN single points in our DFT code, with a search for lower electronic states, 2 runs (215 to 216 atoms): 1,741 to 4,908 s each on 32 vCPUs (AMD EPYC 9755, Intel Xeon).", "PBEsol relaxation of the unit cell in our DFT code, with starts or steps proposed by the learned potential PET-MAD, and its Berry phases (12 atoms): 63 s on 8 vCPUs (AMD EPYC).", "PBEsol single points in our DFT code, with a search for lower electronic states, 2 runs (215 to 216 atoms): 704 to 3,043 s each on 32 vCPUs (AMD EPYC 9755, Intel Xeon).", "LDA relaxation of the unit cell in our DFT code, with starts or steps proposed by the learned potential PET-MAD, and its Berry phases (12 atoms): 55 s on 8 vCPUs (AMD EPYC).", "LDA single points in our DFT code, with a search for lower electronic states, 2 runs (215 to 216 atoms): 503 to 2,829 s each on 32 vCPUs (AMD EPYC 9755).", "HSE06 relaxation of the unit cell in our DFT code, with starts or steps proposed by the learned potential PET-MAD (12 atoms): 63 s on 8 vCPUs (AMD EPYC).", "HSE06 single points in our DFT code, with a search for lower electronic states (216 atoms): 4,832 s on 60 vCPUs (Intel Xeon).", "HSE06 single points in our DFT code, with a search for lower electronic states (215 atoms): 621 s on one H100."]}